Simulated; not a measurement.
{"series": "Al through openings in monolayer 1T-HfS₂", "what_changes": "the opening", "about": "These values are gathered from the members' own records, and the series may have further members that aren't given here. A pair of members is compared in the methods that have both. The methods disagree on it if two put it in opposite orders, each by more than any stated margin, and it's otherwise too close to tell if one is within that margin. Signs are counted likewise. A percentage is null where the mean size is within the margin. Agreement between methods doesn't show that they're right.", "quantities": [{"quantity": "the barrier for one neutral atom to pass through, from where it lands on the upper face (0 where it falls into the opening; a low one can hide a deep trap, as it leaves out the energy to get away), in eV", "methods_and_checks": ["Plane-wave PAW DFT in our DFT code, on a neutral, free-standing sheet. r²SCAN+rVV10 (in TaS₂ and NbS₂, rev-vdW-DF2) relaxed the minima and paths, which the learned potential PET-MAD-S 1.6 proposed, and the other functionals are single points at its structures. The barriers are unchecked, as we found no measured one for a metal's passage through a known opening. Against related measurements, mostly on supported sheets or bulk crystals, r²SCAN+rVV10 missed two of our marks. Taking a top under the free atom's energy plus 0.3 eV as passable, it gave 4 of 5 reported outcomes (3 of them inferred with DFT's help), but not the only one that was blocked, Au at bilayer silica. For K on graphene it gave a binding 46% (0.46 eV) stronger, and a height just over 7% lower, than those on graphite, against marks of 25% and 7%. It met our marks on 6 bond lengths in graphene's holes (1.2% off on average; 4 are EXAFS fits of N-doped carbon powders) and on adatoms' sites and magnetism (5 of 6 right, but not Co's site). The search can miss a lower path or minimum. A second one, with other random starts and twice the effort, moved 5 of 58 random cases' barriers by over 0.1 eV: one down by 0.4 eV (53%), and four up by 8 to 14%. Another learned potential led DFT to a barrier over 0.1 eV lower in 2 of 27 (by 4 to 5%), and to such a deeper minimum in 1 of 28 (by 7% of its binding). Cells about twice as large moved 10 barriers by 0.05 eV on average (1.5% of their mean, but 45% of the smallest), and their binding energies by up to 7%, though the cases that depend most on the k-mesh weren't among them. In 4 cases VASP, on the same structures, differed by up to 0.02 eV in the barrier (at most 8%) and up to 0.13 eV in the binding energy (29% of that one)."], "members": [{"member": "no defect", "note": "The finer k-mesh moved r²SCAN+rVV10's barrier from 3.14 to 3.45 eV, so it probably depends on the cell's size too. On that mesh the guest leaves a band partly filled, which at this coverage costs an energy that a lone atom wouldn't pay.", "r²SCAN+rVV10": 3.45, "HSE06+rVV10": 3.57, "rev-vdW-DF2": 3.4, "RPBE": 3.45}, {"member": "one S vacancy in the upper face", "r²SCAN+rVV10": 2.28, "HSE06+rVV10": 2.34, "rev-vdW-DF2": 2.06, "RPBE": 2.24}, {"member": "two S vacancies, one in each face and as close as they can be", "r²SCAN+rVV10": 0.88, "HSE06+rVV10": 0.73, "rev-vdW-DF2": 0.91, "RPBE": 1.05}], "agreement": {"margin": 0.1, "all methods": {"on_each_member's_sign": {"agree": 3, "disagree": 0}, "on_each_pair's_order": {"agree": 3, "disagree": 0}}, "HSE06+rVV10 against r²SCAN+rVV10": {"on_each_member's_sign": {"agree": 3, "disagree": 0}, "on_each_pair's_order": {"agree": 3, "disagree": 0}, "mean_difference": 0.01, "mean_absolute_difference_as_percent_of_the_mean_size": 5.0, "mean_absolute_difference_in_changes_between_members_as_percent_of_their_mean_size": 10.5}, "rev-vdW-DF2 against r²SCAN+rVV10": {"on_each_member's_sign": {"agree": 3, "disagree": 0}, "on_each_pair's_order": {"agree": 3, "disagree": 0}, "mean_difference": -0.08, "mean_absolute_difference_as_percent_of_the_mean_size": 4.5, "mean_absolute_difference_in_changes_between_members_as_percent_of_their_mean_size": 9.7}, "RPBE against r²SCAN+rVV10": {"on_each_member's_sign": {"agree": 3, "disagree": 0}, "on_each_pair's_order": {"agree": 3, "disagree": 0}, "mean_difference": 0.0433, "mean_absolute_difference_as_percent_of_the_mean_size": 3.2, "mean_absolute_difference_in_changes_between_members_as_percent_of_their_mean_size": 8.2}}}, {"quantity": "the atom's binding energy in the deepest minimum that was found at the opening with the sheet's atoms in their places, from the free atom (positive where it binds), in eV", "methods_and_checks": ["Plane-wave PAW DFT in our DFT code, on a neutral, free-standing sheet. r²SCAN+rVV10 (in TaS₂ and NbS₂, rev-vdW-DF2) relaxed the minima and paths, which the learned potential PET-MAD-S 1.6 proposed, and the other functionals are single points at its structures. The barriers are unchecked, as we found no measured one for a metal's passage through a known opening. Against related measurements, mostly on supported sheets or bulk crystals, r²SCAN+rVV10 missed two of our marks. Taking a top under the free atom's energy plus 0.3 eV as passable, it gave 4 of 5 reported outcomes (3 of them inferred with DFT's help), but not the only one that was blocked, Au at bilayer silica. For K on graphene it gave a binding 46% (0.46 eV) stronger, and a height just over 7% lower, than those on graphite, against marks of 25% and 7%. It met our marks on 6 bond lengths in graphene's holes (1.2% off on average; 4 are EXAFS fits of N-doped carbon powders) and on adatoms' sites and magnetism (5 of 6 right, but not Co's site). The search can miss a lower path or minimum. A second one, with other random starts and twice the effort, moved 5 of 58 random cases' barriers by over 0.1 eV: one down by 0.4 eV (53%), and four up by 8 to 14%. Another learned potential led DFT to a barrier over 0.1 eV lower in 2 of 27 (by 4 to 5%), and to such a deeper minimum in 1 of 28 (by 7% of its binding). Cells about twice as large moved 10 barriers by 0.05 eV on average (1.5% of their mean, but 45% of the smallest), and their binding energies by up to 7%, though the cases that depend most on the k-mesh weren't among them. In 4 cases VASP, on the same structures, differed by up to 0.02 eV in the barrier (at most 8%) and up to 0.13 eV in the binding energy (29% of that one)."], "members": [{"member": "no defect", "note": "The finer k-mesh moved r²SCAN+rVV10's barrier from 3.14 to 3.45 eV, so it probably depends on the cell's size too. On that mesh the guest leaves a band partly filled, which at this coverage costs an energy that a lone atom wouldn't pay.", "r²SCAN+rVV10": 2.35, "HSE06+rVV10": 2.36, "rev-vdW-DF2": 2.48, "RPBE": 2.05}, {"member": "one S vacancy in the upper face", "r²SCAN+rVV10": 2.7, "HSE06+rVV10": 2.71, "rev-vdW-DF2": 2.51, "RPBE": 2.12}, {"member": "two S vacancies, one in each face and as close as they can be", "r²SCAN+rVV10": 2.91, "HSE06+rVV10": 2.94, "rev-vdW-DF2": 2.66, "RPBE": 2.32}], "agreement": {"margin": 0.1, "all methods": {"on_each_member's_sign": {"agree": 3, "disagree": 0}, "on_each_pair's_order": {"agree": 2, "disagree": 0, "too_close_to_tell": 1}}, "HSE06+rVV10 against r²SCAN+rVV10": {"on_each_member's_sign": {"agree": 3, "disagree": 0}, "on_each_pair's_order": {"agree": 3, "disagree": 0}, "mean_difference": 0.0167, "mean_absolute_difference_as_percent_of_the_mean_size": 0.6, "mean_absolute_difference_in_changes_between_members_as_percent_of_their_mean_size": 3.6}, "rev-vdW-DF2 against r²SCAN+rVV10": {"on_each_member's_sign": {"agree": 3, "disagree": 0}, "on_each_pair's_order": {"agree": 2, "disagree": 0, "too_close_to_tell": 1}, "mean_difference": -0.103, "mean_absolute_difference_as_percent_of_the_mean_size": 7.2, "mean_absolute_difference_in_changes_between_members_as_percent_of_their_mean_size": 67.9}, "RPBE against r²SCAN+rVV10": {"on_each_member's_sign": {"agree": 3, "disagree": 0}, "on_each_pair's_order": {"agree": 2, "disagree": 0, "too_close_to_tell": 1}, "mean_difference": -0.49, "mean_absolute_difference_as_percent_of_the_mean_size": 18.5, "mean_absolute_difference_in_changes_between_members_as_percent_of_their_mean_size": 51.8}}}]}